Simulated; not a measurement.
{"formula": "KLaS2", "space_group": "R-3m", "property": "point defect", "of": {"defect": "Ba on K's site"}, "method": {"name": "HSE06 supercell at one k-point, with the atoms held where r²SCAN+rVV10 left them after a search in PBEsol, and corrected for its size", "program": "VASP 6.6.1, with our DFT code for the band gap and the permittivities, and pydefect 0.10.1 for the correction"}, "notes": ["Charges from +1 to −1 were calculated, in a supercell of 48 atoms whose images lie 11.5 Å apart. There, at one mean-value k-point, away from Γ, VASP relaxed nine defect structures with PBEsol, and then, with r²SCAN+rVV10, the best at each charge that the defect held. A relaxation stops, often at its first step in the second functional, once it is predicted to gain under 4 meV more in the first or 8 meV in the second, and that gain is counted. One that runs out of steps may have up to 50 meV left. The size correction (after Kumagai and Oba) uses a static permittivity of 7.2 to 13.9 by axis.", "Only the nearest neighbours are listed, so longer bonds may be left out.", "The remaining notes are on the crystal's structure and ground state.", "The gap in r²SCAN+rVV10 is typically 20 to 30% too narrow, by our tests."], "caution": "Some of these results are doubtful; see the notes after them.", "values": {"host_band_gap_eV": 3.49, "stable_charges": [1, 0], "transition_levels": [{"charges": "+1/0", "above_valence_band_eV": 3.42, "below_conduction_band_eV": 0.07, "kind": "shallow donor"}]}, "structure": {"cell": {"a": 4.273, "c": 21.747}, "sites": [["K", "3a", 0, 0, 0], ["La", "3b", 0, 0, 0.5], ["S", "6c", 0, 0, 0.2374]], "relaxed_in": "r²SCAN+rVV10", "starting_structure": "a measured one from the Crystallography Open Database"}, "ground_state": {"method": "r²SCAN+rVV10", "program": "our DFT code", "energy_above_hull_meV_per_atom": 0, "magnetic_order": "none"}, "notes_on_the_results": {"notes": ["VASP then ran HSE06 on two of the defect's structures and on the perfect cell, with the atoms held. Those are the states that were stable in r²SCAN or might become so, and the hybrid hasn't tested any other charge. The valence-band top is the perfect cell's highest level, moved by r²SCAN's step from its k-point to the true top, and the gap of 3.5 eV is HSE06's by our DFT code.", "As the Fermi level rises through the gap, the defect's charge goes from +1 to 0. (+1/0) is shallow: no deeper state of its electron was found, and a hydrogen-like model with a calculated band mass of 0.67 free-electron masses binds it by roughly 0.072 eV. No negative state was found to be stable in the gap.", "Counting from the valence-band top, the study from r²SCAN+rVV10's energies, in the same gap, has (+1/0) shallow, about 0.072 eV from the conduction-band bottom by a hydrogen-like model.", "At a charge of +1, it has 6 S at 3.19 Å, where K had 6 S at 3.23 Å.", "In HSE06 some of the charge is in a band at a charge of 0, so that state is left out.", "Much of the conduction-band bottom lies on La, whose 4f levels r²SCAN+rVV10 misplaces, so the defect's levels are less sure than usual. At a charge of −1 the extra electrons spread widely from each of the search's usual starting structures that settled in PBEsol, whose conduction band lies too low. So three distorted starting structures were relaxed again at a k-point where that band lies 0.21 eV higher. None gave a settled structure with those electrons localised in the gap. A DX centre isn't ruled out.", "These further numbers aren't settled. A state at a charge of 0 isn't counted, since some of the charge is in a band. If it is counted, then by HSE06's own states, at +1 and 0, (+1/0) lies 0.14 eV below the conduction-band bottom. The energy of so spread an electron depends on the cell. At its one k-point, the perfect crystal's lowest empty level lies 0.22 eV above the conduction-band bottom, and the electron gains up to 0.10 eV by exchange with itself.", "A shallow level's depth isn't the hybrid's own, since the model takes its mass and permittivity from the study in r²SCAN. HSE06 often makes so wide a gap too narrow, by a few tenths of an eV or, in the widest, by over 2 eV, so levels may lie further from one edge or both than is given, and one just inside the true gap may be missed."], "on_the_method": {"known_error": "Twenty donors' levels were 0.13 eV from measured ones on average, but the eight deeper than 0.1 eV were 0.3 off and the worst 1.2."}}, "run_times": {"this_property": ["Our DFT code, r²SCAN single point, 2 runs (4 atoms): 4 s (108 k-points) and 5 s (392 k-points) on 4 vCPUs (AMD EPYC).", "Our DFT code, r²SCAN single point with band energies, 2 runs (4 atoms, 108 k-points): 5 s (bands at 68 k-points) and 6 s (bands at 8 k-points) on 4 vCPUs (AMD EPYC).", "Our DFT code, HSE06 single point with band energies (4 atoms, 108 k-points, bands at 1 k-point): 20 s on 16 vCPUs (Intel Xeon).", "Our DFT code, r²SCAN single point with band energies (4 atoms, 196 k-points, bands at 4 k-points): 5 s on 4 vCPUs (Intel Xeon).", "Our DFT code, r²SCAN DFPT Γ-point phonons, permittivity and Born charges with their ground state (4 atoms, 108 k-points, further k-points of its own for the field's response): 33 s on 4 vCPUs (Intel Xeon).", "pydefect, finite-size charge corrections, 9 runs: 2 to 3 s each on 4 vCPUs, summing to 23 s.", "Its runs, timed or not, include those on the perfect crystal, and the semilocal search for the defect's structures."]}}